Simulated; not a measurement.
{"material": "amorphous Zr₀.₆Ta₀.₄O₂.₂ on 4H-SiC", "family": "amorphous insulators on GaN and silicon carbide", "design": {"channel": "4H-SiC", "host": "Zr", "guest": "Ta", "share": 0.4, "nitrogen": 0}, "what": "one periodic stack of amorphous Zr₀.₆Ta₀.₄O₂.₂ and 4H-SiC(0001), with two interfaces", "formula": "Ta12Zr18C120H24O78Si120", "method": "Quenched from the melt with the learned potential PET-MAD, and partly relaxed in r²SCAN with the channel's inner planes held. The barriers use this stack's line-up, HSE06 edges for the channel, and dielectric-dependent PBE0 edges for the vibrating glass. The channel is two mirrored halves, whose backs are capped with hydrogen and face each other across a gap.", "check_against_measurements": {"summary": "Barriers for holes were compared with 18 photoemission values from three groups, mostly of simple oxides on GaN. A change of insulator within one group's values was 0.63 eV off, against 1.03 eV for predicting no change, but among the metal oxides alone it was hardly better than predicting no change. Barriers for electrons failed the same check (1.6 eV off, no better than no change), and oxynitrides, the interface's own dipole and the other properties are unchecked.", "properties": {"barrier for holes": {"bar": "missed, with an error in a change of 0.63 eV, where 0.5 was allowed and predicting no change gives 1.03", "least_change_taken_as_resolved": "0.65 eV"}}, "failed": {"barrier for electrons": "an error in a change of 1.63 eV, against a bar of 0.50 and 1.60 for predicting no change"}}, "known_limit": "Against 12 measured cases on GaN and SiC, ten of this method's conduction edges were within about 0.8 eV, as often high as low. MgO's was about 3 eV too low, and that of an oxide of Al and Ti 1.5 eV too high. So a change in the barrier for electrons between insulators was no better than predicting none.", "caveats": ["By our own rule, a cell is partly crystallised if its cations' strongest Bragg peak is over half a perfect crystal's. Glassy ones have 0.15 to 0.4 of it, and some lie between.", "The hybrid's gaps of these glasses can miss those of real films by about 2 eV either way. Silica's is 9.9 eV against a measured 8.9 (Afanas'ev and Stesmans, 2000), and MgO's barriers on GaN are 2.3 eV for holes and 0.1 for electrons, against a measured 1.2 and 2.8 (Supardan and colleagues, 2019)."], "quench_ps": 13.8, "partly_crystallised": false, "strongest_bragg_peak_of_the_cations": 0.341, "barriers_ev": {"electrons": 0.266, "holes": 2.084}, "r2scan_gap_at_one_k_point_ev": 2.403, "largest_force_left_ev_angstrom": 0.067, "structure_from_learned_potential": {"lattice_angstrom": [[9.228, 5.328, 0.0], [-9.228, 5.328, 0.0], [0.0, 0.0, 46.351]], "sites_fractional": [["Si", 0.009, 0.5061, 0.5929], ["Si", 0.1716, 0.84, 0.5917], ["Si", 0.0012, 0.0003, 0.5913], ["Si", 0.1678, 0.3335, 0.5915], ["Si", 0.3399, 0.6721, 0.5925], ["Si", 0.3363, 0.1693, 0.5927], ["Si", 0.5007, 0.4979, 0.5918], ["Si", 0.6676, 0.8323, 0.5923], ["Si", 0.5123, 0.0095, 0.5927], ["Si", 0.6712, 0.3362, 0.5895], ["Si", 0.8363, 0.6654, 0.5928], ["Si", 0.8373, 0.171, 0.5886], ["C", 0.1728, 0.6723, 0.5786], ["C", 0.3407, 0.0054, 0.579], ["C", 0.1689, 0.1675, 0.5781], ["C", 0.3349, 0.5015, 0.5787], ["C", 0.5041, 0.8377, 0.5785], ["C", 0.5015, 0.3338, 0.5778], ["C", 0.6683, 0.6654, 0.5787], ["C", 0.8348, 0.0004, 0.578], ["C", 0.6721, 0.1709, 0.576], ["C", 0.8403, 0.5028, 0.5781], ["C", 0.0013, 0.8344, 0.5783], ["C", 0.0054, 0.3381, 0.5776], ["Si", 0.1678, 0.6677, 0.5375], ["Si", 0.3349, 0.0011, 0.5376], ["Si", 0.1672, 0.1667, 0.5372], ["Si", 0.3334, 0.5003, 0.5374], ["Si", 0.5003, 0.8341, 0.5375], ["Si", 0.4997, 0.3332, 0.537], ["Si", 0.6668, 0.6661, 0.5376], ["Si", 0.8333, 0.9995, 0.537], ["Si", 0.6671, 0.167, 0.5362], ["Si", 0.8351, 0.5008, 0.5372], ["Si", 0.9999, 0.8333, 0.5373], ["Si", 0.0012, 0.3347, 0.5369], ["C", 0.1667, 0.5, 0.5234], ["C", 0.3333, 0.8333, 0.5234], ["C", 0.1667, 1.0, 0.5234], ["C", 0.3333, 0.3333, 0.5234], ["C", 0.5, 0.6667, 0.5234], ["C", 0.5, 0.1667, 0.5234], ["C", 0.6667, 0.5, 0.5234], ["C", 0.8333, 0.8333, 0.5234], ["C", 0.6667, 1.0, 0.5234], ["C", 0.8333, 0.3333, 0.5234], ["C", 0.0, 0.6667, 0.5234], ["C", 0.0, 0.1667, 0.5234], ["Si", 0.1667, 0.5, 0.4826], ["Si", 0.3333, 0.8333, 0.4826], ["Si", 0.1667, 1.0, 0.4826], ["Si", 0.3333, 0.3333, 0.4826], ["Si", 0.5, 0.6667, 0.4826], ["Si", 0.5, 0.1667, 0.4826], ["Si", 0.6667, 0.5, 0.4826], ["Si", 0.8333, 0.8333, 0.4826], ["Si", 0.6667, 1.0, 0.4826], ["Si", 0.8333, 0.3333, 0.4826], ["Si", 0.0, 0.6667, 0.4826], ["Si", 0.0, 0.1667, 0.4826], ["C", 0.1667, 0.6667, 0.469], ["C", 0.3333, 0.0, 0.469], ["C", 0.1667, 0.1667, 0.469], ["C", 0.3333, 0.5, 0.469], ["C", 0.5, 0.8333, 0.469], ["C", 0.5, 0.3333, 0.469], ["C", 0.6667, 0.6667, 0.469], ["C", 0.8333, 0.0, 0.469], ["C", 0.6667, 0.1667, 0.469], ["C", 0.8333, 0.5, 0.469], ["C", 0.0, 0.8333, 0.469], ["C", 0.0, 0.3333, 0.469], ["Si", 0.1667, 0.6667, 0.4283], ["Si", 0.3333, 0.0, 0.4283], ["Si", 0.1667, 0.1667, 0.4283], ["Si", 0.3333, 0.5, 0.4283], ["Si", 0.5, 0.8333, 0.4283], ["Si", 0.5, 0.3333, 0.4283], ["Si", 0.6667, 0.6667, 0.4283], ["Si", 0.8333, 0.0, 0.4283], ["Si", 0.6667, 0.1667, 0.4283], ["Si", 0.8333, 0.5, 0.4283], ["Si", 0.0, 0.8333, 0.4283], ["Si", 0.0, 0.3333, 0.4283], ["C", 1.0, 0.5, 0.4148], ["C", 0.1667, 0.8333, 0.4148], ["C", 0.0, 0.0, 0.4148], ["C", 0.1667, 0.3333, 0.4148], ["C", 0.3333, 0.6667, 0.4148], ["C", 0.3333, 0.1667, 0.4148], ["C", 0.5, 0.5, 0.4148], ["C", 0.6667, 0.8333, 0.4148], ["C", 0.5, 1.0, 0.4148], ["C", 0.6667, 0.3333, 0.4148], ["C", 0.8333, 0.6667, 0.4148], ["C", 0.8333, 0.1667, 0.4148], ["Si", 1.0, 0.5, 0.3739], ["Si", 0.1667, 0.8333, 0.3739], ["Si", 0.0, 0.0, 0.3739], ["Si", 0.1667, 0.3333, 0.3739], ["Si", 0.3333, 0.6667, 0.3739], ["Si", 0.3333, 0.1667, 0.3739], ["Si", 0.5, 0.5, 0.3739], ["Si", 0.6667, 0.8333, 0.3739], ["Si", 0.5, 1.0, 0.3739], ["Si", 0.6667, 0.3333, 0.3739], ["Si", 0.8333, 0.6667, 0.3739], ["Si", 0.8333, 0.1667, 0.3739], ["C", 0.1667, 0.6667, 0.3603], ["C", 0.3333, 0.0, 0.3603], ["C", 0.1667, 0.1667, 0.3603], ["C", 0.3333, 0.5, 0.3603], ["C", 0.5, 0.8333, 0.3603], ["C", 0.5, 0.3333, 0.3603], ["C", 0.6667, 0.6667, 0.3603], ["C", 0.8333, 0.0, 0.3603], ["C", 0.6667, 0.1667, 0.3603], ["C", 0.8333, 0.5, 0.3603], ["C", 0.0, 0.8333, 0.3603], ["C", 0.0, 0.3333, 0.3603], ["H", 0.1667, 0.6667, 0.3373], ["H", 0.3333, 0.0, 0.3373], ["H", 0.1667, 0.1667, 0.3373], ["H", 0.3333, 0.5, 0.3373], ["H", 0.5, 0.8333, 0.3373], ["H", 0.5, 0.3333, 0.3373], ["H", 0.6667, 0.6667, 0.3373], ["H", 0.8333, 0.0, 0.3373], ["H", 0.6667, 0.1667, 0.3373], ["H", 0.8333, 0.5, 0.3373], ["H", 0.0, 0.8333, 0.3373], ["H", 0.0, 0.3333, 0.3373], ["Si", 0.9957, 0.4999, 0.9993], ["Si", 0.1634, 0.8343, 0.0002], ["Si", 0.9919, 0.0004, 0.0008], ["Si", 0.1644, 0.334, 0.9997], ["Si", 0.3298, 0.6668, 0.9998], ["Si", 0.3286, 0.1676, 0.0003], ["Si", 0.4968, 0.5008, 0.0001], ["Si", 0.6616, 0.8352, 0.0015], ["Si", 0.4925, 0.9974, 0.9981], ["Si", 0.6651, 0.3382, 0.9992], ["Si", 0.8267, 0.6682, 0.9999], ["Si", 0.8319, 0.1725, 0.9992], ["C", 0.1627, 0.667, 0.0131], ["C", 0.3299, 0.0012, 0.0135], ["C", 0.1615, 0.1658, 0.0137], ["C", 0.3311, 0.5007, 0.0134], ["C", 0.4953, 0.8343, 0.0137], ["C", 0.4972, 0.3339, 0.0132], ["C", 0.6619, 0.6675, 0.0141], ["C", 0.8291, 0.0038, 0.0137], ["C", 0.6617, 0.1678, 0.0118], ["C", 0.8305, 0.5028, 0.0134], ["C", 0.9955, 0.8339, 0.0131], ["C", 0.9987, 0.3354, 0.0135], ["Si", 0.1659, 0.6665, 0.054], ["Si", 0.3331, 0.0002, 0.0541], ["Si", 0.1656, 0.1664, 0.0543], ["Si", 0.3331, 0.5003, 0.0541], ["Si", 0.499, 0.8336, 0.0542], ["Si", 0.4998, 0.3333, 0.0542], ["Si", 0.6657, 0.6664, 0.0545], ["Si", 0.8329, 0.0013, 0.0544], ["Si", 0.6656, 0.1668, 0.0535], ["Si", 0.8329, 0.5004, 0.0541], ["Si", 0.9993, 0.8332, 0.0542], ["Si", 0.9999, 0.3337, 0.0541], ["C", 0.1667, 0.5, 0.0678], ["C", 0.3333, 0.8333, 0.0678], ["C", 0.1667, 1.0, 0.0678], ["C", 0.3333, 0.3333, 0.0678], ["C", 0.5, 0.6667, 0.0678], ["C", 0.5, 0.1667, 0.0678], ["C", 0.6667, 0.5, 0.0678], ["C", 0.8333, 0.8333, 0.0678], ["C", 0.6667, 1.0, 0.0678], ["C", 0.8333, 0.3333, 0.0678], ["C", 0.0, 0.6667, 0.0678], ["C", 0.0, 0.1667, 0.0678], ["Si", 0.1667, 0.5, 0.1086], ["Si", 0.3333, 0.8333, 0.1086], ["Si", 0.1667, 1.0, 0.1086], ["Si", 0.3333, 0.3333, 0.1086], ["Si", 0.5, 0.6667, 0.1086], ["Si", 0.5, 0.1667, 0.1086], ["Si", 0.6667, 0.5, 0.1086], ["Si", 0.8333, 0.8333, 0.1086], ["Si", 0.6667, 1.0, 0.1086], ["Si", 0.8333, 0.3333, 0.1086], ["Si", 0.0, 0.6667, 0.1086], ["Si", 0.0, 0.1667, 0.1086], ["C", 0.1667, 0.6667, 0.1222], ["C", 0.3333, 0.0, 0.1222], ["C", 0.1667, 0.1667, 0.1222], ["C", 0.3333, 0.5, 0.1222], ["C", 0.5, 0.8333, 0.1222], ["C", 0.5, 0.3333, 0.1222], ["C", 0.6667, 0.6667, 0.1222], ["C", 0.8333, 0.0, 0.1222], ["C", 0.6667, 0.1667, 0.1222], ["C", 0.8333, 0.5, 0.1222], ["C", 0.0, 0.8333, 0.1222], ["C", 0.0, 0.3333, 0.1222], ["Si", 0.1667, 0.6667, 0.163], ["Si", 0.3333, 0.0, 0.163], ["Si", 0.1667, 0.1667, 0.163], ["Si", 0.3333, 0.5, 0.163], ["Si", 0.5, 0.8333, 0.163], ["Si", 0.5, 0.3333, 0.163], ["Si", 0.6667, 0.6667, 0.163], ["Si", 0.8333, 0.0, 0.163], ["Si", 0.6667, 0.1667, 0.163], ["Si", 0.8333, 0.5, 0.163], ["Si", 0.0, 0.8333, 0.163], ["Si", 0.0, 0.3333, 0.163], ["C", 1.0, 0.5, 0.1764], ["C", 0.1667, 0.8333, 0.1764], ["C", 0.0, 0.0, 0.1764], ["C", 0.1667, 0.3333, 0.1764], ["C", 0.3333, 0.6667, 0.1764], ["C", 0.3333, 0.1667, 0.1764], ["C", 0.5, 0.5, 0.1764], ["C", 0.6667, 0.8333, 0.1764], ["C", 0.5, 1.0, 0.1764], ["C", 0.6667, 0.3333, 0.1764], ["C", 0.8333, 0.6667, 0.1764], ["C", 0.8333, 0.1667, 0.1764], ["Si", 1.0, 0.5, 0.2173], ["Si", 0.1667, 0.8333, 0.2173], ["Si", 0.0, 0.0, 0.2173], ["Si", 0.1667, 0.3333, 0.2173], ["Si", 0.3333, 0.6667, 0.2173], ["Si", 0.3333, 0.1667, 0.2173], ["Si", 0.5, 0.5, 0.2173], ["Si", 0.6667, 0.8333, 0.2173], ["Si", 0.5, 1.0, 0.2173], ["Si", 0.6667, 0.3333, 0.2173], ["Si", 0.8333, 0.6667, 0.2173], ["Si", 0.8333, 0.1667, 0.2173], ["C", 0.1667, 0.6667, 0.2309], ["C", 0.3333, 0.0, 0.2309], ["C", 0.1667, 0.1667, 0.2309], ["C", 0.3333, 0.5, 0.2309], ["C", 0.5, 0.8333, 0.2309], ["C", 0.5, 0.3333, 0.2309], ["C", 0.6667, 0.6667, 0.2309], ["C", 0.8333, 0.0, 0.2309], ["C", 0.6667, 0.1667, 0.2309], ["C", 0.8333, 0.5, 0.2309], ["C", 0.0, 0.8333, 0.2309], ["C", 0.0, 0.3333, 0.2309], ["H", 0.1667, 0.6667, 0.254], ["H", 0.3333, 0.0, 0.254], ["H", 0.1667, 0.1667, 0.254], ["H", 0.3333, 0.5, 0.254], ["H", 0.5, 0.8333, 0.254], ["H", 0.5, 0.3333, 0.254], ["H", 0.6667, 0.6667, 0.254], ["H", 0.8333, 0.0, 0.254], ["H", 0.6667, 0.1667, 0.254], ["H", 0.8333, 0.5, 0.254], ["H", 0.0, 0.8333, 0.254], ["H", 0.0, 0.3333, 0.254], ["O", 0.8373, 0.5175, 0.9169], ["Zr", 0.8226, 0.6269, 0.6706], ["O", 0.4379, 0.4129, 0.8002], ["Zr", 0.1539, 0.0059, 0.9397], ["O", 0.3288, 0.1777, 0.6285], ["O", 0.6733, 0.34, 0.8025], ["O", 0.9122, 0.1628, 0.7328], ["Ta", 0.7505, 0.7869, 0.7715], ["O", 0.9403, 0.9606, 0.7744], ["O", 0.9882, 0.3443, 0.9089], ["O", 0.8378, 0.6539, 0.6276], ["O", 0.2146, 0.7242, 0.7459], ["O", 0.3272, 0.4857, 0.6703], ["O", 0.3083, 0.5016, 0.9089], ["Zr", 0.1862, 0.5918, 0.6605], ["O", 0.0245, 0.5948, 0.8606], ["O", 0.477, 0.2625, 0.7481], ["O", 0.4661, 0.834, 0.9046], ["Zr", 0.2511, 0.3858, 0.8235], ["O", 0.5702, 0.1108, 0.68], ["O", 0.1781, 0.333, 0.9649], ["O", 0.8302, 0.163, 0.794], ["O", 0.6945, 0.8754, 0.7444], ["Ta", 0.1194, 0.6067, 0.7783], ["O", 0.6632, 0.8885, 0.6854], ["O", 0.8791, 0.7257, 0.8625], ["Ta", 0.6756, 0.5104, 0.9358], ["O", 0.9794, 0.4846, 0.9645], ["O", 0.8863, 0.5886, 0.7125], ["O", 0.8052, 0.6698, 0.9647], ["O", 0.0349, 0.5152, 0.6279], ["O", 0.152, 0.7538, 0.6778], ["O", 0.466, 0.3036, 0.6856], ["O", 0.776, 0.9898, 0.9127], ["O", 0.5513, 0.0426, 0.627], ["O", 0.707, 0.2593, 0.7236], ["O", 0.9617, 0.8558, 0.918], ["O", 0.4679, 0.9744, 0.9634], ["Ta", 0.5711, 0.3959, 0.7789], ["O", 0.8404, 0.1709, 0.6775], ["O", 0.314, 0.1683, 0.9648], ["O", 0.3781, 0.7323, 0.6861], ["O", 0.3113, 0.5599, 0.8554], ["Ta", 0.8552, 0.334, 0.9355], ["O", 0.2228, 0.1674, 0.9098], ["O", 0.2335, 0.5479, 0.7947], ["O", 0.6428, 0.858, 0.8639], ["O", 0.1426, 0.8839, 0.856], ["Zr", 0.1247, 0.4896, 0.8793], ["Zr", 0.7263, 0.7537, 0.8418], ["O", 0.8456, 0.1826, 0.6246], ["Zr", 0.5385, 0.7143, 0.6616], ["Zr", 0.7027, 0.0345, 0.7136], ["O", 0.9993, 0.0076, 0.6273], ["Ta", 0.9602, 0.1451, 0.7704], ["O", 0.7486, 0.1888, 0.8549], ["O", 0.0486, 0.3572, 0.8411], ["O", 0.7931, 0.3976, 0.6728], ["O", 0.9554, 0.531, 0.8082], ["Zr", 0.3058, 0.8315, 0.711], ["O", 0.6395, 0.6141, 0.6775], ["O", 0.1536, 0.6516, 0.9094], ["Ta", 0.0067, 0.7161, 0.8283], ["O", 0.6603, 0.8214, 0.6271], ["O", 0.6463, 0.7846, 0.8024], ["O", 0.6711, 0.8443, 0.9665], ["O", 0.2665, 0.2337, 0.847], ["O", 0.683, 0.5841, 0.7626], ["O", 0.8387, 0.193, 0.964], ["O", 0.1684, 0.8445, 0.9646], ["O", 0.3258, 0.67, 0.9648], ["O", 0.8636, 0.7386, 0.8078], ["Ta", 0.707, 0.2117, 0.6509], ["O", 0.0612, 0.4552, 0.6919], ["O", 0.1572, 0.3197, 0.6279], ["O", 0.672, 0.329, 0.6245], ["O", 0.35, 0.6735, 0.6282], ["O", 0.6598, 0.6794, 0.9175], ["Zr", 0.994, 0.1572, 0.6528], ["O", 0.4638, 0.0831, 0.8724], ["Zr", 0.6272, 0.0456, 0.8851], ["Zr", 0.3272, 0.8099, 0.9362], ["O", 0.1355, 0.2667, 0.7871], ["O", 0.5123, 0.3853, 0.9154], ["O", 0.9569, 0.8455, 0.6765], ["O", 0.9809, 0.4547, 0.7529], ["O", 0.9771, 0.9898, 0.9647], ["Zr", 0.0328, 0.7372, 0.8936], ["O", 0.5717, 0.5815, 0.8577], ["O", 0.1733, 0.8587, 0.6265], ["O", 0.2312, 0.9213, 0.9104], ["O", 0.4831, 0.4769, 0.6273], ["O", 0.2975, 0.0211, 0.7004], ["Zr", 0.8451, 0.3093, 0.8226], ["O", 0.6879, 0.1958, 0.9161], ["O", 0.1546, 0.7838, 0.8004], ["O", 0.1695, 0.1695, 0.6726], ["Ta", 0.3553, 0.3371, 0.6569], ["Zr", 0.1503, 0.9487, 0.6622], ["Zr", 0.286, 0.0872, 0.8718], ["O", 0.4956, 0.9977, 0.7286], ["Ta", 0.8976, 0.4243, 0.7138], ["O", 0.6788, 0.3633, 0.9633], ["Zr", 0.3227, 0.3593, 0.9342], ["Ta", 0.494, 0.1778, 0.712], ["O", 0.4994, 0.4906, 0.9644], ["Zr", 0.4816, 0.6605, 0.8846], ["Ta", 0.7955, 0.8659, 0.9352]]}, "structure_after_r2scan": {"lattice_angstrom": [[9.228, 5.328, 0.0], [-9.228, 5.328, 0.0], [0.0, 0.0, 46.351]], "sites_fractional": [["Si", 0.0083, 0.5043, 0.5926], ["Si", 0.1713, 0.8383, 0.5917], ["Si", 0.001, 0.999, 0.5914], ["Si", 0.1679, 0.3324, 0.5912], ["Si", 0.3393, 0.6692, 0.5922], ["Si", 0.3367, 0.1681, 0.5918], ["Si", 0.501, 0.4964, 0.5916], ["Si", 0.6669, 0.83, 0.5923], ["Si", 0.5112, 0.0066, 0.592], ["Si", 0.6709, 0.3337, 0.5897], ["Si", 0.836, 0.6635, 0.5926], ["Si", 0.8375, 0.1693, 0.5885], ["C", 0.1725, 0.6709, 0.5786], ["C", 0.3401, 0.0034, 0.5787], ["C", 0.1687, 0.1661, 0.5781], ["C", 0.3352, 0.4998, 0.5785], ["C", 0.5036, 0.8354, 0.5784], ["C", 0.5025, 0.3329, 0.5776], ["C", 0.6685, 0.6641, 0.5787], ["C", 0.8343, 0.9986, 0.5781], ["C", 0.672, 0.1692, 0.576], ["C", 0.8393, 0.5007, 0.5781], ["C", 0.0012, 0.8331, 0.5784], ["C", 0.0051, 0.3366, 0.5775], ["Si", 0.1677, 0.6675, 0.5375], ["Si", 0.3348, 0.0007, 0.5375], ["Si", 0.1669, 0.1664, 0.5371], ["Si", 0.3335, 0.4999, 0.5373], ["Si", 0.5003, 0.8337, 0.5374], ["Si", 0.5002, 0.3332, 0.5369], ["Si", 0.6668, 0.6658, 0.5375], ["Si", 0.833, 0.999, 0.537], ["Si", 0.6672, 0.1668, 0.5362], ["Si", 0.8348, 0.5003, 0.5373], ["Si", 0.9998, 0.8331, 0.5374], ["Si", 0.0011, 0.3345, 0.5368], ["C", 0.1667, 0.5, 0.5234], ["C", 0.3333, 0.8333, 0.5234], ["C", 0.1667, 1.0, 0.5234], ["C", 0.3333, 0.3333, 0.5234], ["C", 0.5, 0.6667, 0.5234], ["C", 0.5, 0.1667, 0.5234], ["C", 0.6667, 0.5, 0.5234], ["C", 0.8333, 0.8333, 0.5234], ["C", 0.6667, 1.0, 0.5234], ["C", 0.8333, 0.3333, 0.5234], ["C", 0.0, 0.6667, 0.5234], ["C", 0.0, 0.1667, 0.5234], ["Si", 0.1667, 0.5, 0.4826], ["Si", 0.3333, 0.8333, 0.4826], ["Si", 0.1667, 1.0, 0.4826], ["Si", 0.3333, 0.3333, 0.4826], ["Si", 0.5, 0.6667, 0.4826], ["Si", 0.5, 0.1667, 0.4826], ["Si", 0.6667, 0.5, 0.4826], ["Si", 0.8333, 0.8333, 0.4826], ["Si", 0.6667, 1.0, 0.4826], ["Si", 0.8333, 0.3333, 0.4826], ["Si", 0.0, 0.6667, 0.4826], ["Si", 0.0, 0.1667, 0.4826], ["C", 0.1667, 0.6667, 0.469], ["C", 0.3333, 0.0, 0.469], ["C", 0.1667, 0.1667, 0.469], ["C", 0.3333, 0.5, 0.469], ["C", 0.5, 0.8333, 0.469], ["C", 0.5, 0.3333, 0.469], ["C", 0.6667, 0.6667, 0.469], ["C", 0.8333, 0.0, 0.469], ["C", 0.6667, 0.1667, 0.469], ["C", 0.8333, 0.5, 0.469], ["C", 0.0, 0.8333, 0.469], ["C", 0.0, 0.3333, 0.469], ["Si", 0.1667, 0.6667, 0.4283], ["Si", 0.3333, 0.0, 0.4283], ["Si", 0.1667, 0.1667, 0.4283], ["Si", 0.3333, 0.5, 0.4283], ["Si", 0.5, 0.8333, 0.4283], ["Si", 0.5, 0.3333, 0.4283], ["Si", 0.6667, 0.6667, 0.4283], ["Si", 0.8333, 0.0, 0.4283], ["Si", 0.6667, 0.1667, 0.4283], ["Si", 0.8333, 0.5, 0.4283], ["Si", 0.0, 0.8333, 0.4283], ["Si", 0.0, 0.3333, 0.4283], ["C", 1.0, 0.5, 0.4148], ["C", 0.1667, 0.8333, 0.4148], ["C", 0.0, 0.0, 0.4148], ["C", 0.1667, 0.3333, 0.4148], ["C", 0.3333, 0.6667, 0.4148], ["C", 0.3333, 0.1667, 0.4148], ["C", 0.5, 0.5, 0.4148], ["C", 0.6667, 0.8333, 0.4148], ["C", 0.5, 1.0, 0.4148], ["C", 0.6667, 0.3333, 0.4148], ["C", 0.8333, 0.6667, 0.4148], ["C", 0.8333, 0.1667, 0.4148], ["Si", 1.0, 0.5, 0.3739], ["Si", 0.1667, 0.8333, 0.3739], ["Si", 0.0, 0.0, 0.3739], ["Si", 0.1667, 0.3333, 0.3739], ["Si", 0.3333, 0.6667, 0.3739], ["Si", 0.3333, 0.1667, 0.3739], ["Si", 0.5, 0.5, 0.3739], ["Si", 0.6667, 0.8333, 0.3739], ["Si", 0.5, 1.0, 0.3739], ["Si", 0.6667, 0.3333, 0.3739], ["Si", 0.8333, 0.6667, 0.3739], ["Si", 0.8333, 0.1667, 0.3739], ["C", 0.1667, 0.6667, 0.3603], ["C", 0.3333, 0.0, 0.3603], ["C", 0.1667, 0.1667, 0.3603], ["C", 0.3333, 0.5, 0.3603], ["C", 0.5, 0.8333, 0.3603], ["C", 0.5, 0.3333, 0.3603], ["C", 0.6667, 0.6667, 0.3603], ["C", 0.8333, 0.0, 0.3603], ["C", 0.6667, 0.1667, 0.3603], ["C", 0.8333, 0.5, 0.3603], ["C", 0.0, 0.8333, 0.3603], ["C", 0.0, 0.3333, 0.3603], ["H", 0.1667, 0.6667, 0.3373], ["H", 0.3333, 0.0, 0.3373], ["H", 0.1667, 0.1667, 0.3373], ["H", 0.3333, 0.5, 0.3373], ["H", 0.5, 0.8333, 0.3373], ["H", 0.5, 0.3333, 0.3373], ["H", 0.6667, 0.6667, 0.3373], ["H", 0.8333, 0.0, 0.3373], ["H", 0.6667, 0.1667, 0.3373], ["H", 0.8333, 0.5, 0.3373], ["H", 0.0, 0.8333, 0.3373], ["H", 0.0, 0.3333, 0.3373], ["Si", 0.9952, 0.4976, 0.9993], ["Si", 0.1633, 0.8315, 0.0003], ["Si", 0.992, 0.9981, 0.0007], ["Si", 0.1641, 0.332, 0.9996], ["Si", 0.3294, 0.6641, 0.9999], ["Si", 0.3279, 0.1649, 0.0003], ["Si", 0.4965, 0.4983, 0.0], ["Si", 0.6613, 0.8329, 0.0013], ["Si", 0.492, 0.9946, 0.9979], ["Si", 0.6649, 0.3353, 0.9993], ["Si", 0.8263, 0.666, 0.9999], ["Si", 0.8315, 0.1697, 0.9994], ["C", 0.1624, 0.6646, 0.013], ["C", 0.3298, 0.9993, 0.0133], ["C", 0.1611, 0.164, 0.0135], ["C", 0.3309, 0.4986, 0.0132], ["C", 0.4953, 0.8321, 0.0135], ["C", 0.4969, 0.3316, 0.013], ["C", 0.6616, 0.6655, 0.0139], ["C", 0.829, 0.0016, 0.0135], ["C", 0.6614, 0.1653, 0.0116], ["C", 0.8303, 0.5009, 0.0132], ["C", 0.9955, 0.8319, 0.0129], ["C", 0.9985, 0.3333, 0.0134], ["Si", 0.1657, 0.666, 0.054], ["Si", 0.3331, 0.9999, 0.054], ["Si", 0.1654, 0.1659, 0.0543], ["Si", 0.3331, 0.4999, 0.0541], ["Si", 0.4989, 0.8331, 0.0541], ["Si", 0.4997, 0.3328, 0.0541], ["Si", 0.6653, 0.666, 0.0544], ["Si", 0.8329, 0.0009, 0.0544], ["Si", 0.6653, 0.1661, 0.0535], ["Si", 0.8329, 0.5002, 0.054], ["Si", 0.9992, 0.8328, 0.0541], ["Si", 1.0, 0.3333, 0.054], ["C", 0.1667, 0.5, 0.0678], ["C", 0.3333, 0.8333, 0.0678], ["C", 0.1667, 1.0, 0.0678], ["C", 0.3333, 0.3333, 0.0678], ["C", 0.5, 0.6667, 0.0678], ["C", 0.5, 0.1667, 0.0678], ["C", 0.6667, 0.5, 0.0678], ["C", 0.8333, 0.8333, 0.0678], ["C", 0.6667, 1.0, 0.0678], ["C", 0.8333, 0.3333, 0.0678], ["C", 0.0, 0.6667, 0.0678], ["C", 0.0, 0.1667, 0.0678], ["Si", 0.1667, 0.5, 0.1086], ["Si", 0.3333, 0.8333, 0.1086], ["Si", 0.1667, 1.0, 0.1086], ["Si", 0.3333, 0.3333, 0.1086], ["Si", 0.5, 0.6667, 0.1086], ["Si", 0.5, 0.1667, 0.1086], ["Si", 0.6667, 0.5, 0.1086], ["Si", 0.8333, 0.8333, 0.1086], ["Si", 0.6667, 1.0, 0.1086], ["Si", 0.8333, 0.3333, 0.1086], ["Si", 0.0, 0.6667, 0.1086], ["Si", 0.0, 0.1667, 0.1086], ["C", 0.1667, 0.6667, 0.1222], ["C", 0.3333, 0.0, 0.1222], ["C", 0.1667, 0.1667, 0.1222], ["C", 0.3333, 0.5, 0.1222], ["C", 0.5, 0.8333, 0.1222], ["C", 0.5, 0.3333, 0.1222], ["C", 0.6667, 0.6667, 0.1222], ["C", 0.8333, 0.0, 0.1222], ["C", 0.6667, 0.1667, 0.1222], ["C", 0.8333, 0.5, 0.1222], ["C", 0.0, 0.8333, 0.1222], ["C", 0.0, 0.3333, 0.1222], ["Si", 0.1667, 0.6667, 0.163], ["Si", 0.3333, 0.0, 0.163], ["Si", 0.1667, 0.1667, 0.163], ["Si", 0.3333, 0.5, 0.163], ["Si", 0.5, 0.8333, 0.163], ["Si", 0.5, 0.3333, 0.163], ["Si", 0.6667, 0.6667, 0.163], ["Si", 0.8333, 0.0, 0.163], ["Si", 0.6667, 0.1667, 0.163], ["Si", 0.8333, 0.5, 0.163], ["Si", 0.0, 0.8333, 0.163], ["Si", 0.0, 0.3333, 0.163], ["C", 1.0, 0.5, 0.1764], ["C", 0.1667, 0.8333, 0.1764], ["C", 0.0, 0.0, 0.1764], ["C", 0.1667, 0.3333, 0.1764], ["C", 0.3333, 0.6667, 0.1764], ["C", 0.3333, 0.1667, 0.1764], ["C", 0.5, 0.5, 0.1764], ["C", 0.6667, 0.8333, 0.1764], ["C", 0.5, 1.0, 0.1764], ["C", 0.6667, 0.3333, 0.1764], ["C", 0.8333, 0.6667, 0.1764], ["C", 0.8333, 0.1667, 0.1764], ["Si", 1.0, 0.5, 0.2173], ["Si", 0.1667, 0.8333, 0.2173], ["Si", 0.0, 0.0, 0.2173], ["Si", 0.1667, 0.3333, 0.2173], ["Si", 0.3333, 0.6667, 0.2173], ["Si", 0.3333, 0.1667, 0.2173], ["Si", 0.5, 0.5, 0.2173], ["Si", 0.6667, 0.8333, 0.2173], ["Si", 0.5, 1.0, 0.2173], ["Si", 0.6667, 0.3333, 0.2173], ["Si", 0.8333, 0.6667, 0.2173], ["Si", 0.8333, 0.1667, 0.2173], ["C", 0.1667, 0.6667, 0.2309], ["C", 0.3333, 0.0, 0.2309], ["C", 0.1667, 0.1667, 0.2309], ["C", 0.3333, 0.5, 0.2309], ["C", 0.5, 0.8333, 0.2309], ["C", 0.5, 0.3333, 0.2309], ["C", 0.6667, 0.6667, 0.2309], ["C", 0.8333, 0.0, 0.2309], ["C", 0.6667, 0.1667, 0.2309], ["C", 0.8333, 0.5, 0.2309], ["C", 0.0, 0.8333, 0.2309], ["C", 0.0, 0.3333, 0.2309], ["H", 0.1667, 0.6667, 0.254], ["H", 0.3333, 0.0, 0.254], ["H", 0.1667, 0.1667, 0.254], ["H", 0.3333, 0.5, 0.254], ["H", 0.5, 0.8333, 0.254], ["H", 0.5, 0.3333, 0.254], ["H", 0.6667, 0.6667, 0.254], ["H", 0.8333, 0.0, 0.254], ["H", 0.6667, 0.1667, 0.254], ["H", 0.8333, 0.5, 0.254], ["H", 0.0, 0.8333, 0.254], ["H", 0.0, 0.3333, 0.254], ["O", 0.8367, 0.5116, 0.9169], ["Zr", 0.8248, 0.6115, 0.6698], ["O", 0.439, 0.397, 0.8008], ["Zr", 0.1532, 0.9967, 0.9399], ["O", 0.3341, 0.1783, 0.6276], ["O", 0.6757, 0.324, 0.8019], ["O", 0.916, 0.149, 0.7323], ["Ta", 0.7531, 0.7718, 0.7719], ["O", 0.9445, 0.9448, 0.7742], ["O", 0.9881, 0.3362, 0.9093], ["O", 0.8372, 0.6495, 0.6274], ["O", 0.2197, 0.7104, 0.746], ["O", 0.3294, 0.4738, 0.6702], ["O", 0.3088, 0.4905, 0.9084], ["Zr", 0.1866, 0.5801, 0.6596], ["O", 0.0235, 0.5806, 0.8608], ["O", 0.4784, 0.2474, 0.7482], ["O", 0.4666, 0.8242, 0.9047], ["Zr", 0.2522, 0.3716, 0.8234], ["O", 0.5717, 0.0972, 0.6801], ["O", 0.1775, 0.3297, 0.9646], ["O", 0.8345, 0.1462, 0.7939], ["O", 0.6997, 0.8641, 0.7451], ["Ta", 0.1239, 0.5929, 0.7782], ["O", 0.6616, 0.8694, 0.6863], ["O", 0.8797, 0.7108, 0.8624], ["Ta", 0.6738, 0.504, 0.9361], ["O", 0.9796, 0.4816, 0.9643], ["O", 0.8938, 0.5746, 0.712], ["O", 0.8054, 0.6672, 0.9644], ["O", 0.0333, 0.5122, 0.6277], ["O", 0.155, 0.7419, 0.6773], ["O", 0.4705, 0.2894, 0.6854], ["O", 0.7795, 0.9831, 0.9126], ["O", 0.5503, 0.0365, 0.6265], ["O", 0.71, 0.2465, 0.7235], ["O", 0.9617, 0.8482, 0.9178], ["O", 0.4671, 0.97, 0.963], ["Ta", 0.5717, 0.3806, 0.7791], ["O", 0.8373, 0.1548, 0.6772], ["O", 0.3124, 0.163, 0.9646], ["O", 0.3781, 0.7178, 0.6856], ["O", 0.313, 0.5486, 0.8551], ["Ta", 0.8558, 0.3286, 0.936], ["O", 0.2237, 0.1581, 0.9099], ["O", 0.238, 0.5335, 0.7942], ["O", 0.6447, 0.8467, 0.8641], ["O", 0.1427, 0.8709, 0.8558], ["Zr", 0.1266, 0.4777, 0.8794], ["Zr", 0.7294, 0.7442, 0.842], ["O", 0.8471, 0.1796, 0.6245], ["Zr", 0.5384, 0.6992, 0.6609], ["Zr", 0.7049, 0.0197, 0.7132], ["O", 0.9995, 0.0074, 0.6275], ["Ta", 0.964, 0.1289, 0.7699], ["O", 0.7467, 0.1721, 0.8542], ["O", 0.0496, 0.3444, 0.8412], ["O", 0.7938, 0.3841, 0.6726], ["O", 0.9583, 0.5164, 0.808], ["Zr", 0.3071, 0.8167, 0.7106], ["O", 0.6411, 0.5975, 0.6765], ["O", 0.1551, 0.6424, 0.9088], ["Ta", 0.0091, 0.7012, 0.8285], ["O", 0.6578, 0.8155, 0.6272], ["O", 0.6487, 0.7714, 0.8026], ["O", 0.6705, 0.8404, 0.9662], ["O", 0.2627, 0.2189, 0.8472], ["O", 0.684, 0.5685, 0.7628], ["O", 0.8381, 0.1877, 0.964], ["O", 0.1677, 0.8376, 0.9644], ["O", 0.3257, 0.6644, 0.9647], ["O", 0.8652, 0.7239, 0.8081], ["Ta", 0.7041, 0.1993, 0.6503], ["O", 0.06, 0.4352, 0.6903], ["O", 0.1573, 0.32, 0.6275], ["O", 0.6708, 0.3224, 0.6249], ["O", 0.3489, 0.6664, 0.6279], ["O", 0.6604, 0.6732, 0.9175], ["Zr", 0.001, 0.16, 0.6529], ["O", 0.4622, 0.0688, 0.873], ["Zr", 0.6286, 0.0361, 0.8857], ["Zr", 0.3286, 0.8035, 0.9364], ["O", 0.1388, 0.2507, 0.7868], ["O", 0.5128, 0.3802, 0.9151], ["O", 0.958, 0.8308, 0.6768], ["O", 0.9861, 0.4399, 0.7526], ["O", 0.9777, 0.9856, 0.9643], ["Zr", 0.0283, 0.7225, 0.8942], ["O", 0.5742, 0.572, 0.8575], ["O", 0.1737, 0.8566, 0.6265], ["O", 0.228, 0.9108, 0.9101], ["O", 0.486, 0.4765, 0.6273], ["O", 0.2986, 0.0077, 0.7008], ["Zr", 0.8449, 0.2926, 0.822], ["O", 0.6903, 0.1917, 0.9156], ["O", 0.1567, 0.7683, 0.8006], ["O", 0.1754, 0.163, 0.6721], ["Ta", 0.3634, 0.329, 0.657], ["Zr", 0.1497, 0.9388, 0.6629], ["Zr", 0.2843, 0.073, 0.8722], ["O", 0.4979, 0.983, 0.7281], ["Ta", 0.9013, 0.4087, 0.7135], ["O", 0.6784, 0.3575, 0.9631], ["Zr", 0.3213, 0.3498, 0.9347], ["Ta", 0.4954, 0.1626, 0.7123], ["O", 0.4994, 0.486, 0.9642], ["Zr", 0.4834, 0.6509, 0.8843], ["Ta", 0.7967, 0.8591, 0.9356]]}, "definitions": "The barrier for holes is the channel's valence edge less the insulator's, and that for electrons is the insulator's conduction edge less the channel's. By our own rule, the glass's valence edge passes over one filled level for every 20 anions, which in oxides usually puts it 0.2 to 0.7 eV under the highest, and with nitrogen can put it further. Its conduction edge passes over up to as many empty levels that are spread over fewer than ten atoms.", "run_times": ["r²SCAN and HSE06 on the channel's crystal (8 atoms): 8 s on 16 vCPUs (Intel Xeon).", "melt, quench and vibrations of the glass with PET-MAD, 6 runs (96 atoms): 2,016 to 2,925 s each on 4 vCPUs (AMD EPYC).", "r²SCAN relaxation of the glass in the DFT code, 6 runs (96 atoms): 234 to 653 s each on 16 vCPUs (AMD EPYC, Intel Xeon).", "levels of the glass in the DFT code, once with HSE06 and twice with dielectric-dependent PBE0, 6 runs (96 atoms): 194 to 673 s each on 16 vCPUs (AMD EPYC, Intel Xeon).", "melt and quench of the insulator on the channel with PET-MAD, 10 runs (276 atoms): 805 to 3,908 s each on 16 vCPUs (AMD EPYC, Intel Xeon).", "r²SCAN relaxation of the stack in the DFT code, 10 runs (372 atoms): 192 to 626 s each on 16 vCPUs (AMD EPYC, Intel Xeon)."]}